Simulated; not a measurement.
{"formula": "CdSb2H4F16", "space_group": "P-1", "property": "Mössbauer parameters", "of": {"nucleus": "121Sb"}, "method": {"name": "r²SCAN+rVV10", "program": "dft", "known_error": "In our tests its isomer shifts missed 16 measured ones by 0.5 mm/s on average, and its quadrupole couplings missed 83 measured ones of various elements, three of them Sb's, by 10% in the median."}, "notes": ["The parameters are for atoms at rest. Velocities are for the γ ray of 37.13 keV. The coupling is eQVzz, for the ground level's tabulated quadrupole moment Q of −543 mb (Stone, IAEA, INDC(NDS)-0833, 2021).", "The isomer shift is against InSb, from the density at the nucleus by a straight line that is fitted to the measured shifts of 16 sites. In our tests that line put InSb itself at +0.47 mm/s, and not at zero. How well it ranks similar crystals hasn't been tested.", "Spin–orbit coupling is left out, which can move the gradients at and beside Sb. In our tests it moved some heavy elements' by next to nothing, and Bi's in Bi₂Se₃ by over half.", "The remaining notes are on the crystal's structure and ground state.", "The gap of a halide in r²SCAN+rVV10 is typically 25 to 35% too narrow, by our tests."], "values": {"sites": {"Sb": {"isomer_shift_mm_per_s": 9.88, "quadrupole_coupling_mm_per_s": 4.3, "Vzz_1e21_V_per_m2": -9.82, "asymmetry": 0.68, "Vzz_axis": "towards a neighbouring F"}}}, "structure": {"cell": {"a": 5.136, "b": 5.839, "c": 9.283, "alpha": 96.21, "beta": 93.19, "gamma": 91.55}, "sites": [["Cd", "1a", 0, 0, 0], ["Sb", "2i", 0.4499, 0.6887, 0.7345], ["H", "2i", 0.0359, 0.7656, 0.4676], ["H", "2i", 0.0974, 0.7827, 0.2501], ["F", "2i", 0.0481, 0.1894, 0.6189], ["F", "2i", 0.1701, 0.7767, 0.1546], ["F", "2i", 0.1317, 0.6798, 0.617], ["F", "2i", 0.2413, 0.2785, 0.1351], ["F", "2i", 0.2874, 0.5146, 0.8639], ["F", "2i", 0.3254, 0.957, 0.8502], ["F", "2i", 0.3934, 0.1105, 0.3801], ["F", "2i", 0.4187, 0.5717, 0.3681]], "relaxed_in": "r²SCAN+rVV10", "starting_structure": "a guess, made by putting other elements into another crystal's structure, and relaxing or resizing it with learned potentials"}, "ground_state": {"method": "r²SCAN+rVV10", "program": "dft", "energy_above_hull_meV_per_atom": 0, "magnetic_order": "none"}, "notes_on_the_results": {"notes": ["By Löwdin's projections, Sb's valence shell holds 0.88 s and 1.46 p electrons, of which the p orbital along the axis of Vzz holds 0.48 electrons, and the two across it 0.49 each on average. These counts move charge from anions to cations, so they compare only between sites with like neighbours, and to about 0.03 electron. In our tests an imbalance of under 0.2 electron followed the gradient poorly. In a few test crystals an s electron was worth about −19 mm/s of shift, and a p electron +1."]}, "run_times": {"this_property": ["r²SCAN+rVV10 single point with electric field gradients (23 atoms, 150 k-points): 23 s on 16 vCPUs (Intel Xeon).", "r²SCAN+rVV10 single point (23 atoms, 150 k-points): 12 s on 16 vCPUs (AMD EPYC).", "Together these used 9.3 vCPU-minutes."]}}